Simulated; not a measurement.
{"material": "amorphous SiO₂/largely crystalline HfO₂ with an oxide layer of 50% Mg and 50% Po, at 10.9×10¹⁴ cations/cm²", "family": "thinner and thicker dipole layers between amorphous silica and largely crystalline hafnia", "design": {"dopant": "Mg", "codopant": "Po", "share": 50, "cations": 12}, "added_cations_1e14_per_cm2": {"Mg": 5.44, "Po": 5.44}, "method": "Learned potentials made this structure. NEP89 quenched the two films, and PET-MAD relaxed them, and then, with every mass set to 25 u, melted the middle of the stack at 5000 K, held it at 3200 K for 4.5 ps, cooled it to 1400 K in 9 ps and then to 100 K, and relaxed it. r²SCAN at 500 eV (PAW, Γ point, dipole correction) then relaxed it for up to 12 steps, towards 0.12 eV/Å. Atoms tagged 0 stayed where the potentials put them, and those tagged 2 moved as one body. The undoped stacks' and crystalline oxides' values were calculated beforehand in the DFT code, with the same PAW files. A threshold shift is the vacuum step of a blank, which is the same stack with a layer of HfO₂, less this stack's. The blank's layer has as many cations as this one. What HSE06 adds to the blank is taken from a blank with eight. No cell was tested for whether bonds still join the silica to the hafnia.", "check_against_measurements": "At this dose the method failed its check. With La, Al and Y, mean shifts from the blank were 0.37 V off, where predicting no shift gives 0.29, though the three came out in the measured order. From the stack with no layer, which wasn't the check's zero, they were 0.20 V off. The measured values were interpolated or scaled from other doses, and the other elements and quantities are unchecked at this one. Measured with Mg alone, in other stacks: −0.2 V (Ritzenthaler et al., ICICDT 2015) and −0.5 V (Sato et al., VLSI Symposium 2008), both at unknown doses. No measured shift was compared for Po.", "limits": "There is no silicon channel, gate metal or fixed charge, and the layer was put at the interface by hand. The potentials have no explicit long-range electrostatics. PET-MAD's energies favour large dipoles more than r²SCAN's do, so it probably exaggerates differences between layers. The slab's free faces can set its gap. The melt's height is fixed by an assumed volume for each oxide, which the added thickness mostly repeats.", "note": "This is one small glass. Its step scatters from glass to glass by 0.6 to 1.2 V, depending on the layer, so only the mean of many is a prediction. A state's shares are as the DFT code divides it among the atoms, and another division would give other shares.", "zero_of_the_shifts": "The blank only adds HfO₂ to HfO₂, which should shift nothing, yet its vacuum step lies 0.41 ± 0.05 V from that of the stack with no layer, for an unknown cause. So the zero of these shifts is unsure by about that much, and those from the blank were mostly more negative than the measured ones.", "threshold_shift_of_all_cells_V": {"mean": -0.661, "standard_error": 0.072, "cells": 127, "mean_from_the_stack_with_no_layer": -0.252}, "r2SCAN": {"vacuum_step_hafnia_less_silica_eV": -1.583, "slab_gap_eV": 3.5, "highest_filled_state_shares": {"O": 0.95, "Si": 0.03, "Hf": 0.0, "Mg": 0.0, "Po": 0.02}, "lowest_empty_state_shares": {"O": 0.47, "Si": 0.03, "Hf": 0.01, "Mg": 0.01, "Po": 0.48}, "threshold_shift_V": 0.115, "largest_force_left_eV_per_angstrom": 0.147, "dopants": {"Mg": {"effective_coordination_number": 4.93, "oxygen_bond_angstrom": 2.064, "share_of_its_oxygens_on_Si": 0.26, "share_of_its_oxygens_on_Hf": 0.74}, "Po": {"effective_coordination_number": 3.89, "oxygen_bond_angstrom": 2.104, "share_of_its_oxygens_on_Si": 0.61, "share_of_its_oxygens_on_Hf": 0.3}}, "Si_O_Si_bridges": 38, "oxygens_on_one_Si": 20, "O_O_bonds": 0}, "structure_from_the_learned_potentials": {"cell_angstrom": [10.5, 10.5, 30.0], "elements": "O O Si O O O O O O O Si O O O Si Si O O Si Si O O Si Si O O Si O Si Si O Si Si Si Si Si O Si Si O Si O Si O O O O O Si O O O O O O Si O O O O O O O Si O O Si O O O O O O Hf Hf Hf O O O Hf O O O O O Hf O O O Hf Hf Hf O O O Hf O O O O O Hf O O O O O O O Hf O O O O Hf O Hf O O Hf Hf O O O Hf O O O O O Hf O Hf Hf Hf Hf O Hf O O O Hf O Hf Mg Po O Po Mg O O O O Mg O O O Po O O Po Mg O Po O Mg Mg O O O O O O Po", "tags": "101000101101001011110110100000111000111111111010111100001000001000010111221122212111221111121222212112122121221211111212211122222221111211122221111111111111111111111111111111", "positions_angstrom": [[8.712, 8.788, 10.164], [10.096, 2.97, 6.164], [0.76, 9.561, 11.164], [10.276, 7.886, 8.287], [8.275, 9.634, 7.643], [0.673, 5.413, 7.405], [8.701, 5.636, 10.175], [6.567, 9.819, 5.498], [1.374, 6.296, 9.812], [10.055, 0.048, 11.601], [7.968, 6.648, 6.512], [5.699, 3.925, 15.013], [10.433, 0.871, 7.708], [6.603, 4.826, 8.505], [6.524, 5.001, 14.089], [10.237, 1.318, 6.153], [7.453, 1.719, 19.93], [6.185, 2.096, 12.26], [2.48, 1.098, 12.466], [2.222, 5.376, 10.863], [8.426, 7.992, 5.657], [9.424, 9.414, 15.438], [0.488, 5.932, 17.211], [3.906, 7.888, 8.063], [3.601, 5.942, 11.544], [9.047, 0.356, 5.529], [1.273, 0.52, 8.539], [5.052, 3.951, 6.683], [8.095, 9.594, 6.031], [8.754, 8.41, 8.595], [3.308, 1.994, 11.398], [4.856, 8.822, 10.912], [3.145, 2.576, 9.857], [2.573, 0.771, 5.999], [4.541, 2.48, 7.134], [5.128, 10.182, 6.164], [1.011, 9.814, 9.589], [7.439, 3.054, 11.9], [7.721, 8.717, 11.459], [4.35, 8.226, 12.348], [4.117, 6.711, 12.872], [4.968, 10.402, 11.244], [2.828, 0.219, 15.406], [2.747, 4.116, 10.007], [1.19, 5.155, 12.093], [2.347, 10.496, 7.435], [3.304, 0.759, 13.855], [4.578, 6.407, 7.914], [8.101, 4.422, 9.323], [7.537, 3.243, 10.314], [7.185, 4.428, 12.723], [2.093, 10.13, 11.912], [7.896, 7.128, 8.082], [5.435, 1.147, 6.846], [3.135, 2.264, 6.338], [9.962, 4.317, 7.126], [1.871, 9.397, 15.458], [4.354, 2.448, 8.74], [2.32, 7.533, 7.824], [6.473, 6.124, 6.155], [8.878, 5.3, 6.402], [1.109, 0.936, 5.318], [4.02, 8.474, 9.585], [0.96, 6.769, 8.299], [9.624, 3.639, 8.573], [4.681, 8.892, 7.049], [5.628, 5.337, 7.306], [1.838, 1.807, 9.297], [3.78, 10.468, 5.24], [8.231, 7.747, 12.645], [9.787, 2.321, 15.459], [7.087, 1.412, 14.87], [5.662, 5.67, 22.75], [6.917, 2.168, 24.331], [8.768, 0.47, 19.158], [5.719, 2.341, 20.59], [8.385, 5.672, 22.936], [5.663, 2.168, 22.749], [5.625, 0.419, 24.706], [3.119, 7.438, 19.207], [5.623, 7.425, 24.705], [9.811, 0.41, 20.933], [1.653, 4.064, 20.393], [6.686, 8.739, 14.953], [0.37, 3.92, 24.698], [9.501, 7.42, 23.224], [1.962, 9.282, 18.844], [9.683, 7.513, 21.055], [4.398, 3.854, 21.185], [3.211, 0.414, 19.438], [8.561, 7.675, 15.235], [6.919, 9.167, 24.331], [4.73, 0.381, 21.038], [3.137, 2.171, 22.945], [5.665, 9.165, 22.748], [9.5, 3.92, 23.223], [0.371, 0.42, 24.698], [6.679, 4.148, 20.088], [8.387, 9.169, 22.937], [6.77, 7.114, 20.16], [4.485, 9.152, 19.113], [4.249, 7.423, 23.236], [4.474, 2.08, 19.05], [8.066, 7.418, 24.754], [2.812, 3.92, 24.758], [4.051, 5.617, 19.257], [5.624, 3.922, 24.706], [7.488, 9.454, 19.749], [8.064, 3.92, 24.75], [1.662, 9.169, 24.331], [9.732, 3.895, 21.156], [0.37, 7.42, 24.698], [2.757, 4.043, 17.194], [7.043, 0.265, 17.292], [8.49, 7.52, 19.111], [7.547, 7.769, 17.27], [0.672, 2.31, 20.591], [0.413, 5.664, 22.742], [1.876, 1.904, 18.846], [1.663, 5.668, 24.33], [6.918, 5.67, 24.331], [1.732, 7.39, 20.744], [9.922, 7.148, 16.941], [9.887, 2.437, 19.02], [9.5, 0.421, 23.225], [3.135, 9.173, 22.945], [2.811, 0.421, 24.76], [3.136, 5.672, 22.944], [0.41, 2.168, 22.743], [8.066, 0.419, 24.753], [4.251, 0.421, 23.236], [1.897, 0.407, 20.924], [0.591, 2.346, 17.156], [0.659, 9.136, 20.585], [5.791, 8.995, 20.645], [4.251, 3.923, 23.234], [7.616, 3.149, 17.197], [5.466, 5.591, 20.635], [3.791, 7.27, 17.202], [0.412, 9.165, 22.743], [8.383, 2.169, 22.937], [1.664, 2.17, 24.33], [2.809, 7.42, 24.758], [0.369, 5.672, 20.542], [3.173, 3.762, 19.121], [5.858, 9.032, 16.788], [10.159, 6.92, 14.139], [5.845, 0.314, 13.132], [8.456, 3.738, 19.468], [7.761, 5.571, 15.001], [4.309, 0.093, 16.108], [7.575, 10.18, 12.23], [1.563, 6.243, 15.998], [8.803, 4.03, 15.871], [1.296, 6.221, 18.607], [10.007, 0.592, 17.452], [9.24, 5.652, 19.252], [9.83, 1.103, 13.357], [9.876, 9.042, 18.954], [3.055, 6.764, 14.072], [5.999, 2.259, 16.402], [0.346, 9.305, 17.038], [6.353, 8.229, 10.749], [9.89, 6.329, 12.077], [1.986, 1.4, 16.109], [1.429, 7.688, 14.538], [8.62, 0.628, 16.016], [8.925, 2.609, 12.426], [5.461, 6.113, 13.579], [0.589, 8.05, 11.747], [1.153, 1.912, 12.976], [4.404, 7.472, 21.092], [10.399, 4.423, 16.996], [3.51, 5.573, 16.071]]}, "structure_after_r2SCAN": {"cell_angstrom": [10.5, 10.5, 30.0], "elements": "O O Si O O O O O O O Si O O O Si Si O O Si Si O O Si Si O O Si O Si Si O Si Si Si Si Si O Si Si O Si O Si O O O O O Si O O O O O O Si O O O O O O O Si O O Si O O O O O O Hf Hf Hf O O O Hf O O O O O Hf O O O Hf Hf Hf O O O Hf O O O O O Hf O O O O O O O Hf O O O O Hf O Hf O O Hf Hf O O O Hf O O O O O Hf O Hf Hf Hf Hf O Hf O O O Hf O Hf Mg Po O Po Mg O O O O Mg O O O Po O O Po Mg O Po O Mg Mg O O O O O O Po", "tags": "101000101101001011110110100000111000111111111010111100001000001000010111221122212111221111121222212112122121221211111212211122222221111211122221111111111111111111111111111111", "positions_angstrom": [[8.741, 8.723, 10.187], [10.096, 2.97, 6.164], [0.867, 9.734, 11.171], [10.276, 7.886, 8.287], [8.275, 9.634, 7.643], [0.673, 5.413, 7.405], [8.687, 5.543, 10.205], [6.567, 9.819, 5.498], [1.249, 6.38, 9.857], [10.108, 0.176, 11.508], [7.968, 6.648, 6.512], [5.561, 4.031, 14.782], [10.433, 0.871, 7.708], [6.603, 4.826, 8.505], [6.404, 5.102, 13.87], [10.237, 1.318, 6.153], [7.255, 1.901, 19.539], [6.136, 2.181, 12.154], [2.521, 1.394, 12.388], [2.143, 5.369, 10.796], [8.426, 7.992, 5.657], [9.283, 9.55, 15.037], [0.325, 6.133, 16.843], [3.906, 7.888, 8.063], [3.532, 5.98, 11.38], [9.047, 0.356, 5.529], [1.273, 0.52, 8.539], [5.052, 3.951, 6.683], [8.095, 9.594, 6.031], [8.754, 8.41, 8.595], [3.395, 2.275, 11.359], [4.833, 8.949, 10.808], [3.124, 2.659, 9.789], [2.573, 0.771, 5.999], [4.541, 2.48, 7.134], [5.128, 10.182, 6.164], [1.05, 9.791, 9.57], [7.399, 3.103, 11.79], [7.675, 8.8, 11.431], [4.264, 8.343, 12.207], [4.031, 6.816, 12.673], [4.943, 10.524, 11.079], [2.716, 0.371, 15.204], [2.618, 4.186, 9.819], [1.087, 5.152, 12.01], [2.347, 10.496, 7.435], [3.345, 1.028, 13.761], [4.578, 6.407, 7.914], [8.095, 4.375, 9.284], [7.515, 3.164, 10.196], [7.102, 4.51, 12.538], [2.181, 10.433, 11.814], [7.896, 7.128, 8.082], [5.435, 1.147, 6.846], [3.135, 2.264, 6.338], [9.962, 4.317, 7.126], [1.756, 9.566, 15.069], [4.354, 2.448, 8.74], [2.32, 7.533, 7.824], [6.473, 6.124, 6.155], [8.878, 5.3, 6.402], [1.109, 0.936, 5.318], [3.974, 8.518, 9.541], [0.96, 6.769, 8.299], [9.624, 3.639, 8.573], [4.681, 8.892, 7.049], [5.628, 5.337, 7.306], [1.843, 1.791, 9.329], [3.78, 10.468, 5.24], [8.123, 7.815, 12.624], [9.624, 2.499, 15.175], [6.937, 1.54, 14.664], [5.413, 5.832, 22.336], [6.668, 2.33, 23.917], [8.547, 0.625, 18.752], [5.515, 2.499, 20.192], [8.136, 5.834, 22.522], [5.414, 2.331, 22.335], [5.376, 0.581, 24.292], [2.91, 7.615, 18.839], [5.374, 7.587, 24.292], [9.586, 0.58, 20.542], [1.426, 4.238, 20.034], [6.491, 8.947, 14.673], [0.121, 4.083, 24.284], [9.252, 7.582, 22.81], [1.753, 9.44, 18.42], [9.442, 7.668, 20.654], [4.158, 4.003, 20.752], [3.016, 0.57, 19.02], [8.412, 7.801, 14.846], [6.67, 9.329, 23.917], [4.495, 0.552, 20.625], [2.888, 2.333, 22.531], [5.417, 9.327, 22.334], [9.251, 4.082, 22.809], [0.122, 0.582, 24.284], [6.455, 4.313, 19.686], [8.138, 9.331, 22.523], [6.519, 7.277, 19.743], [4.283, 9.316, 18.734], [4.0, 7.585, 22.822], [4.322, 2.22, 18.611], [7.818, 7.58, 24.34], [2.563, 4.082, 24.344], [3.838, 5.773, 18.819], [5.375, 4.085, 24.292], [7.269, 9.61, 19.387], [7.816, 4.082, 24.336], [1.413, 9.331, 23.917], [9.494, 4.054, 20.743], [0.121, 7.582, 24.284], [2.509, 4.174, 16.846], [6.968, 0.423, 17.031], [8.282, 7.669, 18.774], [7.38, 7.883, 16.91], [0.441, 2.474, 20.216], [0.164, 5.826, 22.328], [1.708, 2.11, 18.518], [1.414, 5.83, 23.916], [6.67, 5.832, 23.917], [1.507, 7.582, 20.371], [9.781, 7.348, 16.548], [9.697, 2.605, 18.622], [9.251, 0.583, 22.811], [2.886, 9.335, 22.531], [2.562, 0.583, 24.346], [2.887, 5.834, 22.53], [0.161, 2.33, 22.329], [7.817, 0.581, 24.339], [4.002, 0.583, 22.823], [1.686, 0.545, 20.507], [0.45, 2.56, 16.849], [0.439, 9.316, 20.193], [5.57, 9.149, 20.261], [4.003, 4.085, 22.82], [7.466, 3.375, 16.92], [5.235, 5.741, 20.219], [3.68, 7.467, 16.852], [0.163, 9.328, 22.329], [8.134, 2.332, 22.523], [1.415, 2.332, 23.916], [2.56, 7.582, 24.345], [0.15, 5.829, 20.153], [2.961, 3.91, 18.775], [5.743, 9.171, 16.544], [10.056, 6.83, 13.885], [5.798, 0.403, 12.974], [8.23, 3.895, 19.034], [7.598, 5.718, 14.792], [4.096, 0.212, 16.058], [7.55, 10.279, 12.132], [1.444, 6.464, 15.689], [8.67, 4.212, 15.567], [1.107, 6.404, 18.252], [9.876, 0.739, 17.097], [9.038, 5.811, 18.844], [9.93, 1.291, 13.239], [9.655, 9.202, 18.576], [2.937, 6.844, 13.83], [5.886, 2.43, 16.18], [0.19, 9.433, 16.701], [6.324, 8.331, 10.681], [9.97, 6.53, 11.812], [1.793, 1.534, 15.812], [1.301, 7.866, 14.103], [8.477, 0.74, 15.703], [8.88, 2.704, 12.346], [5.37, 6.229, 13.363], [0.798, 8.291, 11.94], [1.176, 2.207, 12.814], [4.166, 7.623, 20.677], [10.254, 4.624, 16.64], [3.33, 5.736, 15.806]]}, "run_times": ["melt and quench of 2 cells with the learned potential PET-MAD, 64 runs (174 atoms): 2,159 to 5,844 s each on 4 vCPUs (AMD EPYC, Intel Xeon).", "r²SCAN relaxation, 128 runs (174 atoms): 508 to 2,954 s each on 16 vCPUs (AMD EPYC, Intel Xeon).", "HSE06 single point, 4 runs (174 atoms): 959 to 1,443 s each on 16 vCPUs (AMD EPYC)."]}